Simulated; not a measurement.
{"formula": "NiCO3", "space_group": "R-3c", "property": "the elastic constants, and the bulk, shear and Young's moduli", "method": {"name": "small strains, starting from the crystal as relaxed in revTPSS", "program": "VASP 6.6.1", "run_in": "revTPSS", "as_run": ["VASP strained the relaxed crystal, in revTPSS."], "by_quantity": ["bulk modulus: revTPSS, Hill's mean"], "in_general": "The cell is strained slightly along each independent direction, its atoms are relaxed, and the elastic constants are read from the stresses, in the ground state's own method and magnetic order. The moduli are Hill's means for a dense polycrystal at 0 K. They say how a perfect crystal gives at first, and nothing of when it yields or breaks. Our DFT code, VASP or ABINIT gives the forces and stresses, and our own scripts fit the constants to them. Outside our DFT code they also relax the atoms, and they correct VASP's stress for its cutoff."}, "notes": ["VASP strained the relaxed crystal, in revTPSS."], "values": {"bulk_modulus_in_GPa": 140, "shear_modulus_in_GPa": 74, "Young's_modulus_in_GPa": 188}, "structure": {"cell": {"a": 4.605, "c": 14.644}, "sites": [["Ni", "6b", 0, 0, 0], ["C", "6a", 0, 0, 0.25], ["O", "18e", 0.2807, 0, 0.25]], "relaxed_in": "revTPSS", "starting_structure": "a measured one from the Crystallography Open Database"}, "notes_on_the_results": {"notes": ["Elastic constants in GPa (atoms relaxed under strains of about 1%, x along a and y in the plane of a and b): C₁₁ = 299, C₁₂ = 104, C₁₃ = 86.7, C₃₃ = 167, C₄₄ = 66.0, C₁₄ = 23.4.", "A polycrystal, by Hill's mean: bulk modulus 140 GPa, shear modulus 73.6 GPa, Young's modulus 188 GPa, Poisson's ratio 0.28."]}, "run_times": {"this_calculation": ["The learned potential PET-OMat, finite-difference Hessian to precondition DFT's relaxation, 5 runs (10 atoms): 9 to 11 s each on 4 vCPUs (AMD EPYC), summing to 50 s.", "VASP, revTPSS relaxation in a fixed cell for the elastic constants, 5 runs (10 atoms, 200 k-points, spin-polarised): from 5.0 min (2 steps) to 10 min (3 steps) on 16 vCPUs (AMD EPYC), summing to 38 min.", "Together these used 10 vCPU-hours."]}}